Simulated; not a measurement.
{"formula": "Ba2Cd3Bi4", "space_group": "Cmce", "property": "relaxed structure and formation energy", "method": {"name": "r²SCAN+rVV10", "program": "dft"}, "notes": ["A learned potential took the relaxation's first steps, and DFT finished it. No distortion of lower symmetry was looked for, except any that an order of spins or orbitals brings, so the crystal may be unstable against one.", "The hull is built from a list of measured and predicted phases of these elements, in the same method. Most of those were relaxed by a learned potential and then loosely by DFT, which in a few left the potential's cell as it was.", "Without spin–orbit coupling, which lowers free atoms of Tl, Pb, Bi and Po, the cohesive energy is too high.", "The states at the Fermi level are averaged over about 0.1 eV.", "A label such as Cd1 counts that element's sites, in the structure's order.", "The formation energy is relative to bcc Ba, hcp Cd and rhombohedral Bi.", "Our list of phases has no other structure of this formula, so none was compared."], "values": {"formation_energy_eV_per_atom": -0.601, "energy_above_hull_meV_per_atom": 0, "cohesive_energy_eV_per_atom": 2.67, "band_gap_eV": 0.0, "states_at_fermi_level_per_eV_per_atom": 0.32, "unenhanced_sommerfeld_coefficient_mJ_per_K2_per_mol_of_atoms": 0.76, "density_g_per_cm3": 8.49, "volume_Å3_per_atom": 31.48, "magnetic_order": "none", "formation_energy_with_spin_orbit_eV_per_atom": -0.6, "band_gap_with_spin_orbit_eV": 0.0, "states_at_fermi_level_with_spin_orbit_per_eV_per_atom": 0.31, "dimensions_of_bonding": 3, "is_polar": false, "nearest_neighbours_Å": {"Cd–Bi": 2.95, "Ba–Bi": 3.63}, "neighbours": {"Ba": "8 Bi at 3.63 to 3.77 Å, 6 Cd (2 at 3.72, 2 at 3.94 and 2 at 4.10 Å) and 1 Ba at 4.33 Å", "Cd1": "6 Bi (4 at 3.04 and 2 at 3.30 Å) and 4 Ba at 4.10 Å", "Cd2": "5 Bi (1 at 2.95, 2 at 3.00 and 2 at 3.39 Å), 2 Cd at 3.48 Å and 4 Ba (2 at 3.72 and 2 at 3.94 Å)", "Bi1": "3 Cd (1 at 2.95 and 2 at 3.04 Å), 2 Bi at 3.48 Å and 4 Ba (2 at 3.69 and 2 at 3.77 Å)", "Bi2": "5 Cd (2 at 3.00, 1 at 3.30 and 2 at 3.39 Å) and 4 Ba (1 at 3.63, 1 at 3.65 and 2 at 3.69 Å)"}, "lowest_mixture_of_other_formulas": [{"formula": "BaCd2Bi2", "space_group": "P-3m1", "share_of_atoms": 0.556, "formation_energy_eV_per_atom": -0.542, "structure_is_by_analogy": true}, {"formula": "BaCdBi2", "space_group": "I4/mmm", "share_of_atoms": 0.444, "formation_energy_eV_per_atom": -0.671, "structure_is_from": "the Materials Project"}], "energy_above_that_mixture_meV_per_atom": -1}, "structure": {"cell": {"a": 6.959, "b": 17.47, "c": 9.321}, "sites": [["Ba", "8f", 0, 0.1168, 0.4233], ["Cd", "4a", 0, 0, 0], ["Cd", "8e", 0.25, 0.2806, 0.25], ["Bi", "8e", 0.25, 0.4492, 0.25], ["Bi", "8f", 0, 0.1865, 0.0564]], "relaxed_in": "r²SCAN+rVV10", "before_relaxation": {"source": "a calculated one from the Materials Project", "space_group": "Cmce", "cell": {"a": 7.053, "b": 17.637, "c": 9.409}, "sites": [["Ba", "8f", 0, 0.1168, 0.4231], ["Cd", "4a", 0, 0, 0], ["Cd", "8e", 0.25, 0.2799, 0.25], ["Bi", "8e", 0.25, 0.4476, 0.25], ["Bi", "8f", 0, 0.1871, 0.0563]]}}, "notes_on_the_results": {"notes": ["The values with spin–orbit coupling rest on a further run, with no atom moved. All the others leave it out. The coupling's change in the states at the Fermi level is only rough, above all near a band's edge, since its tetrahedra aren't corrected for the bands' curvature.", "The relaxed crystal is itself among the listed phases, one from the Materials Project, and the Materials Project or the COD lists a sample in its space group.", "No lower state came from starting with parallel spins."], "on_the_method": {"known_error": "On compounds with a large volume per atom in our tests, it missed measured formation enthalpies by 0.06 eV per atom and volumes by 1.7% on average. Its competing phases and elements may have used any of our builds. Put on one zero, their energies agreed within 0.13 meV per atom in nine of ten, but about one magnetic run in fifty ended in another state."}}, "run_times": {"relaxation_and_ground_state": ["r²SCAN+rVV10 single point, 5 runs (18 atoms): from 24 s (24 k-points, spin-polarised) to 78 s (160 k-points) on 4 vCPUs, summing to 3.5 min.", "r²SCAN+rVV10 relaxation (18 atoms, 80 k-points, 5 steps): 17 s on 16 vCPUs (AMD EPYC).", "r²SCAN+rVV10 single point with band energies (18 atoms, 96 k-points, bands at 83 k-points): 2.9 min on 4 vCPUs (Intel Xeon Platinum 8124M).", "r²SCAN+rVV10 single point with density of states (18 atoms, 48 k-points, 384-point k-mesh for the density of states): 1.7 min on 4 vCPUs (Intel Xeon 6975P-C).", "r²SCAN+rVV10+SOC single point with density of states (18 atoms, 48 k-points, 384-point k-mesh for the density of states): 58 s on 16 vCPUs (Intel Xeon 6975P-C).", "Together these used 52 vCPU-minutes."]}}